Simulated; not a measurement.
{"formula": "BaPt2In", "space_group": "P6_3/mmc", "property": "plasma frequency and Fermi velocity", "method": {"name": "r²SCAN", "program": "The DFT code and BoltzTraP2 26.3.1", "known_error": "In our tests on 28 metals, its plasma frequencies missed the measured ones by 13% in the median and were mostly too high, most of all in the magnets Fe and FeSn, at 1.7 and 2.6 times the measured."}, "notes": ["BoltzTraP2 interpolated the bands from 10332 irreducible k-points. The sums over the Fermi surface are at 300 K, without spin–orbit coupling. The plasma frequency is Drude's, unscreened. All electrons are taken to have one mean free path λ, which isn't calculated. Correlations that make electrons heavier are left out."], "caution": "The crystal's structure or ground state is in some doubt; see the notes after the results.", "structure": {"cell": {"a": 4.655, "c": 11.105}, "sites": [["Ba", "2c", "1/3", "2/3", 0.25], ["Pt", "4f", "1/3", "2/3", 0.5403], ["In", "2a", 0, 0, 0]], "relaxed_in": "r²SCAN", "starting_structure": "a calculated one from the Alexandria database"}, "values": {"plasma_frequency_eV": 4.53, "rms_fermi_velocity_1e5_m_per_s": 7.48, "resistivity_times_mean_free_path_1e-16_ohm_m2": 18.7, "lowest_plasma_frequency_eV": 2.05, "highest_plasma_frequency_eV": 5.36, "resistivity_times_mean_free_path_along_best_axis_1e-16_ohm_m2": 13.7, "resistivity_times_mean_free_path_along_worst_axis_1e-16_ohm_m2": 68.8}, "ground_state": {"method": "r²SCAN", "program": "dft", "energy_above_hull_meV_per_atom": 37, "magnetic_order": "none"}, "notes_on_the_results": {"notes": ["The plasma frequency is 5.36 eV in the ab plane and 2.05 along c, with a root mean square of 4.53. On their own k-mesh, these sums have 0.37 states per eV and atom at the Fermi level.", "The resistivity times λ is 13.7 × 10⁻¹⁶ Ω m² in the ab plane and 68.8 along c, with a harmonic mean of 18.7.", "The remaining notes are on the crystal's structure and ground state.", "Another structure of this formula, one from Alexandria in space group R-3m, lies 10 meV per atom below the crystal."]}, "run_times": {"this_property": ["r²SCAN single point with band energies, 2 runs (8 atoms, 324 k-points): 39 s (bands at 42 k-points) and 41 s (bands at 96 k-points) on 4 vCPUs (Intel Xeon).", "r²SCAN single point with band energies, 19 runs (8 atoms, 324 k-points): from 6 s (bands at 220 k-points) to 69 s (bands at 1,476 k-points) on 16 vCPUs, summing to 6.7 min.", "BoltzTraP2, band interpolation and Boltzmann transport, 5 runs (8 atoms): from 7 s (6 bands, 220 irreducible k-points) to 19 s (6 bands, 1,323 irreducible k-points) on 4 vCPUs (Intel Xeon), summing to 52 s.", "BoltzTraP2, band interpolation and Boltzmann transport, 2 runs (8 atoms, 6 bands): 1.8 min (3,770 irreducible k-points) and 12 min (10,332 irreducible k-points) on 32 vCPUs (AMD EPYC).", "Together these used 9.1 vCPU-hours."]}}